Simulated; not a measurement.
{"formula": "Bi2HfF11", "space_group": "Ibam", "property": "band gap", "method": {"name": "HSE06, without phonons or spin–orbit coupling, but for the values that name the coupling", "program": "dft", "known_error": "In our tests HSE06 closed several narrow gaps, of up to 0.3 eV, and an optical one of 0.75 eV. A zero can also be false where the real crystal has a lower symmetry."}, "notes": ["The calculation keeps the crystal's symmetry, so it could miss a gap that needs orbitals or charges to order, or atoms to pair."], "caution": "The crystal's structure or ground state is in some doubt; see the notes after the results.", "values": {"band_gap_eV": 0.0, "band_gap_with_spin_orbit_eV": 0.0}, "structure": {"cell": {"a": 8.157, "b": 10.21, "c": 10.478}, "sites": [["Bi", "8j", 0.1453, 0.3161, 0], ["Hf", "4a", 0, 0, 0.25], ["F", "4d", 0.5, 0, 0], ["F", "8j", 0.1297, 0.7149, 0], ["F", "16k", 0.0938, 0.1682, 0.1507], ["F", "16k", 0.1943, 0.0644, 0.3625]], "relaxed_in": "r²SCAN", "starting_structure": "a calculated one from the Alexandria database"}, "ground_state": {"method": "r²SCAN", "program": "dft", "energy_above_hull_meV_per_atom": 85, "band_gap_eV": 0.0, "band_gap_with_spin_orbit_eV": 0.0, "magnetic_order": "none"}, "notes_on_the_results": {"notes": ["When HSE06 is made self-consistent with spin–orbit coupling, there is still no gap.", "The remaining notes are on the crystal's structure and ground state.", "The ground state's Fermi level lies about 0.6 eV below a gap of about 4.8 eV, with 2 holes between them for every 28 atoms.", "By the formula's charges, its Bi has a partly filled s shell, so in the real crystal those ions may split into two valences and open a gap. In our tests BaBiO₃, SrBiO₃ and BiO₂ were metals with one Bi site, but had gaps in lower forms with two."]}, "run_times": {"this_property": ["HSE06 single point with band energies (28 atoms, 45 k-points, bands at 8 k-points): 70 s on 16 vCPUs (AMD EPYC).", "r²SCAN+SOC single point with band energies (28 atoms, 4×4×4 k-mesh, with a search for the band edges over many further k-points): 43 s on 16 vCPUs (AMD EPYC).", "HSE06+SOC single point with band energies (28 atoms, 45 k-points, bands at 2 k-points): 19 min on 8 vCPUs (AMD EPYC).", "Together these used 3.1 vCPU-hours."]}}